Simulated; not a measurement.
{"step": "ScHCl2* → ScCl2* + H*", "face": "Al₃Sc(111)", "about": "Part of a network of reactions for the thermal atomic layer deposition of Al3Sc on itself. The slab was cut from the crystal at rev-vdW-DF2's lattice (a = 4.094 Å), and is 7.3 Å thick, with its lowest 50% of atoms held and Al and Sc outermost. In rev-vdW-DF2 it had the lowest surface energy of 9 endings of 5 low-index faces that aren't polar, each in its smallest cell, at chemical potentials midway between those of the film's equilibria with its two neighbouring solids. In rev-vdW-DF2's tests of this slab with Cl, CO and an adatom, a finer k-mesh than the energies' moved an energy of adsorption by up to 0.03 eV (2.3%), a wider cell (where the site was the same) by 0.04 eV (2.8%), and more held layers by 0.11 eV (7.6%), where the percentages are of those energies' mean size.", "method": "Plane-wave PAW DFT in our DFT code. rev-vdW-DF2 made the structures and vibrations, from starts that learned potentials proposed, and r²SCAN+rVV10, optB88-vdW and RPBE are single points on those structures. optB88-vdW is close kin to rev-vdW-DF2, so their agreement shows little, and RPBE has no dispersion, so it binds large fragments too weakly. A star marks what is adsorbed. Each fragment is alone in its cell on a clean face, where a film that grows is crowded and rough. Energies are electronic, with no zero-point energy unless they say so. The slab is Al48Sc16, with its lowest 32 atoms held, in a cell of 1.16 nm² by 22.5 Å, with a dipole correction. Its k-mesh is 2×2 shifted for structures and 3×3 shifted for energies, which are extrapolated from a Gaussian smearing of 0.2 eV. Each energy had a search for lower electronic states. rev-vdW-DF2's also tested for a magnet, and the other methods have spin only where it found one. Wavenumbers are with the slab held still, so by the reduced mass the stretch of a bond to one of its atoms is too low, by up to about half where that atom is much the lighter. Reactants and products are each at their lowest found, and apart, from runs that aren't among those timed here. Atoms count as bonded within 1.22 times the sum of their covalent radii plus 0.1 Å, and hollows of different stacking aren't told apart.", "search": "The learned potential PET-MAD began 18 scans and 40 guesses with the bonds half made, and refined the lowest, which it also tried at 24 other places. Another learned potential climbed from 32 copies of the lowest tops. DFT tried 3 of the lowest paths, and a lower one may exist. Moves between sites and conformers are taken to be faster than the step. One calculator jumped between all these structures, which is the likely cause of any warning on its trajectory's energy.", "known_errors": ["Against 15 barriers of small molecules on Ru, Rh, Ir and NiAl, derived from measurements (three are those of functionals that match molecular beams, one of them RPBE), the mean absolute error was 0.41 eV (46% of the mean size) in rev-vdW-DF2, 0.50 (55%) in r²SCAN+rVV10, 0.35 (39%) in optB88-vdW and 0.16 (18%) in RPBE. On average rev-vdW-DF2 put the 7 from the gas 0.56 eV (77%) too low, the 5 splittings on the surface 0.29 eV (31%) too low and the 3 recombinations 0.28 eV (22%) too high. In rev-vdW-DF2, 29 differences between them of over 0.2 eV (0.87 on average) were 58% off, and 86% had the right sign. So rev-vdW-DF2 missed our pass mark (0.2 eV and 25%, with differences under 50% off and 85% right in sign). RPBE met it. Trends between faces are barely tested. No measured case had a halogen, a precursor or a large ligand, or was on Mo or a silicide.", "In all 26 whole reactions that were checked against tabulated enthalpies (of metal halides, carbonyls and RuO₄), all four methods put the way from the gaseous precursor to the film too far uphill, by a mean 1.6 to 1.9 eV a molecule (47% to 57% of the mean size). Their spread doesn't show this error, and how it's shared among the steps is unknown.", "A random 162 steps were searched again on PET-MAD alone, about three times as hard and from another seed. In rev-vdW-DF2 its top was over 0.1 eV lower (about 14% of a typical barrier) in 24, and that much higher in 11. Only 10 of the lower ones were converged saddles that lead to the products, and those were at most 0.5 eV lower.", "As a test of the program alone, VASP made r²SCAN+rVV10 single points on the same structures for 1099 steps of smaller fragments without spin. Its barriers differed from our DFT code's by a mean 0.004 eV (0.6% of their mean size), and by at most 0.03."], "outcome": "The top is a saddle that was converged on DFT's forces, with a negative curvature along its mode. DFT relaxations from its two sides gave the structures before and after it. Those could stop at 0.05 eV/Å, so either may be a shelf and no true minimum.", "top_above_the_reactants_eV": {"rev-vdW-DF2": 0.2, "r²SCAN+rVV10": 0.21, "optB88-vdW": 0.21, "RPBE": 0.15, "range": "0.06 eV, 31% of their mean size (0.01 eV without RPBE)"}, "reaction_energy_eV": {"rev-vdW-DF2": -0.1, "r²SCAN+rVV10": -0.15, "optB88-vdW": -0.09, "RPBE": -0.15, "range": "0.06 eV, 49% of their mean size (0.06 eV without RPBE)", "signs": "agree"}, "rates": {"about": "By transition-state theory, at kT/h over the highest in free energy of the top and the two sides, with no tunnelling, diffusion or count of equivalent paths. Where two fragments meet, a constant is per site, and is to be multiplied by both coverages. The adsorbate's atoms vibrate harmonically on a rigid slab, with imaginary modes and those under 50 cm⁻¹ raised to that, which understates the entropy of what is loosely bound.", "°C": [200, 300, 400], "forward": {"rev-vdW-DF2_zero_point_change_to_the_top_eV": -0.03, "rev-vdW-DF2_prefactor_over_the_top_at_300_°C_per_s": "1.3e+13", "log10_rate_constant_per_s": {"rev-vdW-DF2": [11.3, 11.6, 11.9], "r²SCAN+rVV10": [11.1, 11.5, 11.8], "optB88-vdW": [11.1, 11.5, 11.7], "RPBE": [11.8, 12.0, 12.2], "range": [0.7, 0.5, 0.5], "range_without_RPBE": [0.2, 0.1, 0.2]}}, "backward": {"rev-vdW-DF2_zero_point_change_to_the_top_eV": -0.04, "rev-vdW-DF2_prefactor_over_the_top_at_300_°C_per_s": "1.3e+13", "log10_rate_constant_per_s": {"rev-vdW-DF2": [10.3, 10.8, 11.2], "r²SCAN+rVV10": [9.7, 10.3, 10.8], "optB88-vdW": [10.2, 10.8, 11.1], "RPBE": [10.2, 10.8, 11.2], "range": [0.6, 0.5, 0.4], "range_without_RPBE": [0.6, 0.5, 0.4]}}}, "in_rev-vdW-DF2": {"apart": {"ScHCl2*": "Sc to 3 Al and 2 Sc; Cl to 1 Sc (×2); H to 1 Al and 1 Sc", "ScCl2*": "Sc to 3 Al and 2 Sc; Cl to 1 Sc (×2)", "H*": "H to 2 Al and 1 Sc"}, "along_the_path": {"before": {"eV_against_the_top_on_the_structures_mesh": -0.06, "parting_Sc1–H4_Å": 2.19, "bonded": "Sc to 3 Al and 2 Sc; Cl to 1 Sc (×2); H to 1 Al and 1 Sc"}, "top": {"eV_against_the_top_on_the_structures_mesh": 0.0, "parting_Sc1–H4_Å": 2.78, "bonded": "Sc to 3 Al and 2 Sc; Cl to 1 Sc (×2); H to 1 Al and 1 Sc"}, "after": {"eV_against_the_top_on_the_structures_mesh": -0.16, "parting_Sc1–H4_Å": 3.73, "bonded": "Sc to 3 Al and 2 Sc; Cl to 1 Sc (×2); H to 1 Al and 1 Sc"}}, "at_the_top": {"bonds_to_the_slab_Å": {"Sc1–Al(s)": [2.71, 2.89, 2.9], "Sc1–Sc(s)": [3.65, 3.67], "Cl2–Sc(s)": [2.68], "Cl3–Sc(s)": [2.67], "H4–Al(s)": [1.8], "H4–Sc(s)": [2.1]}, "own_bonds_Å": {"Sc1–Cl2": 2.44, "Sc1–Cl3": 2.45}, "bader_charge_e": -0.8, "bader_charges_e": {"Sc1": 1.45, "Cl2": -0.73, "Cl3": -0.74, "H4": -0.78}, "work_function_eV": {"clean": 4.43, "with_it": 4.34}, "d_band_centre_of_the_bonded_atoms_when_clean_eV": 1.95, "largest_move_of_a_slab_atom_Å": 0.31, "wavenumbers_cm-1": "390i 57 62 78 110 134 140 216 283 311 898 1064", "structure_Å": "Sc1 0.00 0.00 1.98; Cl2 0.14 -2.34 2.66; Cl3 -1.91 1.38 2.63; H4 1.41 2.22 1.08; Sc(s) -2.58 1.79 0.08; Sc(s) 0.24 -3.11 0.10; Al(s) 0.25 1.84 -0.24; Al(s) 1.78 -0.70 -0.18; Al(s) -1.23 -0.69 -0.33; Sc(s) 3.10 1.84 -0.11"}}, "run_times": ["a search for a fragment's poses with the learned potential PET-MAD (68 atoms): 391 s on 16 vCPUs (AMD EPYC).", "a search for a step's saddles with the learned potential PET-MAD (68 atoms): 683 s on 16 vCPUs (AMD EPYC).", "rev-vdW-DF2 search for a saddle and its ends in our DFT code, with the learned potential PET-MAD choosing the steps, 2 runs (68 atoms): 136 to 889 s each on 16 vCPUs (AMD EPYC).", "rev-vdW-DF2 relaxation of a slab in our DFT code (64 atoms): 17 s on 16 vCPUs (AMD EPYC).", "rev-vdW-DF2 single point on a slab in our DFT code, with a search for lower electronic states, 3 runs (64 to 68 atoms): 12 to 442 s each on 16 vCPUs (AMD EPYC, Intel Xeon).", "r²SCAN+rVV10 single point on a slab in our DFT code, with a search for lower electronic states, 2 runs (64 to 68 atoms): 69 to 115 s each on 16 vCPUs (AMD EPYC).", "optB88-vdW single point on a slab in our DFT code, with a search for lower electronic states, 2 runs (64 to 68 atoms): 29 to 38 s each on 16 vCPUs (AMD EPYC).", "RPBE single point on a slab in our DFT code, with a search for lower electronic states, 2 runs (64 to 68 atoms): 24 to 25 s each on 16 vCPUs (AMD EPYC).", "searches for saddles and their ends with a learned potential, and not DFT (68 atoms): 18 s on one shared H100.", "rev-vdW-DF2 force constants of an adsorbate by finite differences in our DFT code (68 atoms): 236 s on 16 vCPUs (AMD EPYC)."]}